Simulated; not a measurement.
{"formula": "BiSbS3", "space_group": "Pnma", "property": "Bader charges", "method": {"name": "r²SCAN+rVV10, with Bader's analysis of the density", "program": "our DFT code", "known_error": "In our tests on over 100 crystals, our DFT code's and VASP's mean charges of an element differed by 0.01 e in the median, and by about 0.3 e at most, in perchlorates, where our DFT code's match a calculation with all the electrons."}, "notes": ["Sites are numbered by element in the order of the structure's list, and are given only where an element's atoms differ by 0.05 e or more.", "A Bader charge is not an oxidation state: in a salt it's usually smaller, and in an alloy it also counts how the atoms share the space.", "Our own script averages the atoms' charges, and gives any maximum of the density on a bond between two like atoms of a non-metal or metalloid to those atoms.", "The values leave out spin–orbit coupling.", "The remaining notes are on the crystal's structure and ground state.", "Without spin–orbit coupling, the gap in r²SCAN+rVV10 of a compound of Pb, Bi or Po can be far wider than the real one, as it is in PbTe and Bi₂Te₃.", "With spin–orbit coupling a gap in r²SCAN+rVV10 is usually too narrow, so it needn't be nearer the real one than the gap without."], "values": {"mean_charges_e": {"Bi": 1.36, "Sb": 1.28, "S": -0.88}, "charges_of_unlike_sites_e": {"S1": -0.93, "S2": -0.82, "S3": -0.89}, "mean_basin_volumes_Å3": {"Bi": 23.1, "Sb": 22.7, "S": 29.1}}, "structure": {"cell": {"a": 10.571, "b": 3.935, "c": 12.782}, "sites": [["Bi", "4c", 0.1668, 0.25, 0.0334], ["Sb", "4c", 0.0325, 0.25, 0.6404], ["S", "4c", 0.1383, 0.25, 0.4653], ["S", "4c", 0.3216, 0.25, 0.2059], ["S", "4c", 0.4641, 0.25, 0.6245]], "relaxed_in": "r²SCAN+rVV10", "starting_structure": "a calculated one from the Alexandria database"}, "ground_state": {"method": "r²SCAN+rVV10", "program": "our DFT code", "energy_above_hull_meV_per_atom": 25, "magnetic_order": "none"}, "notes_on_the_results": {"notes": ["The remaining notes are on the crystal's structure and ground state.", "Another structure of this formula, one from the Materials Project in space group Pnma too but with its atoms arranged differently, lies 23 meV per atom below the crystal."]}, "run_times": {"this_property": ["Our DFT code, r²SCAN+rVV10 single point with Bader charges (20 atoms, 84 k-points): 17 s on 16 vCPUs (Intel Xeon)."]}}